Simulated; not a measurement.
{"material": "amorphous Si₆₇B₃₃ oxide", "nominal_atomic_percent": {"B": 11.64, "O": 64.73, "Si": 23.63}, "how_its_cells_were_made": "The learned potential PET-MAD-S 1.6 cooled 6 melts of about 102 atoms (starting temperature 4200 to 4500 K) at 120 K/ps, with its pressure corrected to DFT's, to 45% of their starting temperature, and then to 300 K in a few ps. VASP, in r²SCAN+rVV10 without spin, then relaxed each glass's atoms and volume at 0 K. Springs kept the hot anions from pairing. So fast a quench leaves more disorder than a real glass has, and the composition may really crystallise or unmix.", "cell": "Number 3 of 6. One cell's values scatter about the glass's.", "atoms_in_the_cell": {"B": 12, "O": 66, "Si": 24}, "structure": {"method": "A learned potential's quench, last relaxed in r²SCAN+rVV10 by our DFT code.", "cubic_cell_side_angstrom": 11.545, "positions_angstrom": {"B": [[0.79, 6.95, 10.55], [6.63, 6.04, 6.32], [8.59, 7.63, 6.03], [4.05, 3.37, 5.19], [9.08, 4.72, 9.52], [2.26, 4.25, 4.05], [6.8, 4.63, 8.38], [8.86, 4.17, 0.24], [4.89, 5.79, 4.57], [4.67, 3.73, 9.32], [1.27, 6.45, 4.77], [11.16, 2.67, 6.6]], "O": [[6.37, 2.65, 0.7], [11.03, 3.51, 3.12], [2.1, 7.54, 4.94], [2.0, 3.8, 0.17], [1.36, 3.76, 9.16], [3.82, 4.56, 9.99], [1.79, 6.08, 10.26], [7.84, 6.6, 6.47], [7.28, 1.06, 10.2], [0.76, 8.14, 9.89], [8.94, 4.47, 1.56], [1.66, 1.95, 2.09], [6.02, 4.01, 9.3], [11.37, 1.09, 0.51], [11.39, 6.58, 11.49], [8.78, 5.12, 10.82], [2.82, 3.13, 4.66], [5.53, 0.66, 7.68], [11.14, 2.1, 7.87], [9.29, 8.12, 0.19], [4.12, 6.5, 3.66], [2.9, 0.82, 7.39], [11.47, 4.03, 6.78], [9.78, 0.51, 9.92], [10.39, 10.62, 5.92], [8.02, 0.73, 1.16], [2.26, 4.4, 2.7], [1.82, 5.21, 4.88], [8.16, 4.69, 8.52], [8.94, 2.55, 3.62], [5.83, 1.96, 3.33], [6.18, 5.14, 7.25], [9.16, 7.71, 4.79], [5.83, 6.46, 5.29], [7.04, 11.15, 3.36], [10.91, 2.03, 5.45], [8.83, 2.86, 11.37], [7.37, 9.76, 1.13], [1.39, 10.92, 1.91], [0.03, 8.63, 6.37], [4.78, 4.44, 4.74], [8.88, 8.58, 6.97], [4.0, 2.7, 1.54], [1.72, 10.11, 8.32], [9.87, 10.53, 0.5], [10.1, 6.98, 2.35], [4.16, 2.61, 8.76], [1.53, 10.81, 5.74], [9.21, 5.23, 4.02], [0.47, 10.69, 10.49], [0.29, 9.51, 3.8], [10.63, 9.69, 8.56], [4.57, 2.57, 6.16], [7.1, 0.95, 5.6], [11.5, 6.58, 4.5], [2.58, 8.63, 2.67], [3.77, 9.98, 6.76], [10.38, 4.4, 9.27], [0.25, 8.65, 1.34], [8.09, 10.04, 10.18], [4.83, 11.49, 4.75], [11.09, 0.82, 3.15], [5.48, 0.3, 1.38], [8.03, 11.43, 7.93], [4.46, 8.9, 4.54], [6.32, 10.07, 6.3]], "Si": [[5.37, 1.91, 1.75], [3.34, 7.91, 3.93], [10.26, 9.4, 7.02], [8.62, 9.58, 0.1], [0.54, 9.62, 9.3], [2.45, 10.84, 7.09], [11.5, 3.64, 8.4], [8.29, 11.52, 9.52], [10.76, 11.5, 11.1], [10.53, 2.13, 3.9], [4.28, 1.66, 7.47], [2.23, 4.53, 10.3], [10.63, 7.59, 0.97], [0.6, 0.78, 1.91], [4.85, 10.07, 5.57], [6.96, 11.19, 1.75], [6.79, 11.54, 6.9], [10.01, 6.64, 3.92], [2.48, 3.23, 1.6], [0.25, 9.91, 5.34], [6.22, 0.68, 4.27], [1.16, 9.41, 2.44], [7.61, 1.84, 0.05], [9.45, 4.0, 3.01]]}}, "density": {"method": "The volume that VASP's r²SCAN+rVV10 gave after the learned potential's quench.", "known_error": "It was 4% from the measured density (root mean square) in 45 oxide glasses and dense films.", "g_per_cm3": 2.01}, "thermal_conductivity": {"method": "Calculated by the harmonic theory of Allen and Feldman, in r²SCAN+rVV10 without spin, by our plane-wave PAW DFT code. That relaxed the cell's atoms again at its volume, to 0.003 eV/Å, and found its force constants by perturbation theory, at 500 eV and Γ. They were interpolated to 4×4×4 wavevectors, with the long-ranged forces of the Born charges. A mode's diffusivity sums its couplings to the others by the heat flux, and we gave that sum's delta function a Gaussian's standard deviation of 1.7 meV, which is four spacings of the lower half of the modes. The modes have Bose–Einstein statistics, and the structure is frozen at every temperature. Anharmonicity, the long free paths of sound waves, any electrons' heat and a film's interfaces are left out.", "known_error": "It usually reads low, and it failed its check on films. For about 55 bulk oxide glasses at room temperature, it gave a median 0.8 of the measured value, and 0.65 to 1.1 for eight in ten. About a quarter of those were measured as diffusivities, which we multiplied by our own heat capacities. For 19 oxide and nitride films the median was 0.8 too, but that range was 0.5 to 1.6, and it predicted the changes between one laboratory's films no better than assuming none. In–Zn and In–Ga–Zn oxides read 0.45 to 0.75, and no oxide of Hf or Zr could be checked. Other temperatures are nearly unchecked, and the cold values can be much lower still, as Si₃N₄'s was at 100 K.", "at_300_k_w_per_m_k": 0.699, "along_x_y_and_z_at_300_k_w_per_m_k": [0.65, 0.621, 0.826], "by_temperature_w_per_m_k": {"100 K": 0.348, "150 K": 0.476, "200 K": 0.57, "250 K": 0.642, "300 K": 0.699, "400 K": 0.78, "500 K": 0.834, "600 K": 0.871}}, "dielectric_response": {"method": "Perturbation theory in r²SCAN+rVV10 by our DFT code, on a shifted 2×2×2 mesh, with the ions' part from the harmonic modes at Γ. One soft mode can dominate that part in a cell.", "known_error": "These weren't themselves checked against measurements. In 356 oxide cells both constants were a median 2% above those of a method in VASP, whose static constant erred by about 25% against measured oxides. That one was 1.6 to 1.8 times too high for five of nine films with much La or Zr, and only 0.4 to 0.6 of the four highest measured constants, those of Nb₂O₅, SrTa₂O₆, LaLuO₃ and a bismuth borate.", "electronic_dielectric_constant": 2.07, "static_dielectric_constant": 3.4, "mean_born_charges_e": {"B": 2.25, "O": -1.54, "Si": 3.1}}, "run_times": ["r²SCAN+rVV10 relaxation, perturbation theory with a field and Allen–Feldman sums in our DFT code (102 atoms): 811 s on 16 vCPUs (AMD EPYC)."]}